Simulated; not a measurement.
{"formula": "SrAu2Ga5", "space_group": "C2/m", "property": "plasma frequency and Fermi velocity", "method": {"name": "r²SCAN", "program": "The DFT code and BoltzTraP2 26.3.1", "known_error": "In our tests on 28 metals, its plasma frequencies missed the measured ones by 13% in the median and were mostly too high, most of all in the magnets Fe and FeSn, at 1.7 and 2.6 times the measured."}, "notes": ["BoltzTraP2 interpolated the bands from 2713 irreducible k-points. The sums over the Fermi surface are at 300 K, without spin–orbit coupling. The plasma frequency is Drude's, unscreened. All electrons are taken to have one mean free path λ, which isn't calculated. Correlations that make electrons heavier are left out."], "structure": {"cell": {"a": 10.793, "b": 7.336, "c": 4.314, "beta": 109.94}, "sites": [["Sr", "2a", 0, 0, 0], ["Au", "4i", 0.2491, 0, 0.7002], ["Ga", "2b", 0, 0.5, 0], ["Ga", "8j", 0.1375, 0.3131, 0.6626]], "relaxed_in": "r²SCAN", "starting_structure": "a calculated one from the Alexandria database"}, "values": {"plasma_frequency_eV": 4.93, "rms_fermi_velocity_1e5_m_per_s": 8.18, "resistivity_times_mean_free_path_1e-16_ohm_m2": 17.3, "lowest_plasma_frequency_eV": 4.56, "highest_plasma_frequency_eV": 5.38, "resistivity_times_mean_free_path_along_best_axis_1e-16_ohm_m2": 15.6, "resistivity_times_mean_free_path_along_worst_axis_1e-16_ohm_m2": 19.4}, "ground_state": {"method": "r²SCAN", "program": "dft", "energy_above_hull_meV_per_atom": 68, "magnetic_order": "none"}, "notes_on_the_results": {"notes": ["The plasma frequency is 5.38 eV at 14° from [10−1], 4.82 at 32° from the normal to the ab plane and 4.56 along b, with a root mean square of 4.93. On their own k-mesh, these sums have 0.28 states per eV and atom at the Fermi level.", "The resistivity times λ is 15.6 × 10⁻¹⁶ Ω m² at 7° from [10−1], 17.5 at 25° from the normal to the ab plane and 19.4 along b, with a harmonic mean of 17.3."]}, "run_times": {"this_property": ["r²SCAN single point with band energies, 8 runs (8 atoms, 288 k-points): from 8 s (bands at 369 k-points) to 35 s (bands at 1,356 k-points) on 16 vCPUs, summing to 1.9 min.", "BoltzTraP2, band interpolation and Boltzmann transport, 4 runs (8 atoms, 4 bands): from 9 s (139 irreducible k-points) to 39 s (2,713 irreducible k-points) on 4 vCPUs (AMD EPYC), summing to 68 s.", "Together these used 35 vCPU-minutes."]}}